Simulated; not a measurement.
{"formula": "Zn2Pt3O8", "space_group": "C2/m", "property": "lattice thermal conductivity", "of": {"temperature_K": 300}, "method": {"name": "harmonic phonons by finite displacements in r²SCAN", "program": "Our DFT code for the forces and phonopy 4.13 for the interpolation, with our own scripts for the force constants and sums", "known_error": "In our tests of r²SCAN, 11 of 136 crystals with a measured structure had an imaginary mode, and in 7 crystals whose lowest mode was at 20i to 73i cm⁻¹, VASP's lay within 9 cm⁻¹ of it."}, "notes": ["Wavevectors q are in the reciprocal axes of the conventional cell.", "The values leave out spin–orbit coupling.", "The remaining notes are on the crystal's structure and ground state.", "The gap of an oxide of Zn, Cd, In or tetravalent Sn in r²SCAN is often half the real one."], "values": {"conductivity_W_per_m_K": null}, "structure": {"cell": {"a": 9.559, "b": 6.022, "c": 5.319, "beta": 100.87}, "sites": [["Zn", "4i", 0.3056, 0, 0.9224], ["Pt", "2a", 0, 0, 0], ["Pt", "4h", 0, 0.2509, 0.5], ["O", "4i", 0.1049, 0, 0.3643], ["O", "4i", 0.3935, 0, 0.6225], ["O", "8j", 0.1224, 0.2273, 0.8569]], "relaxed_in": "r²SCAN", "starting_structure": "a calculated one from the Alexandria database"}, "ground_state": {"method": "r²SCAN", "program": "our DFT code", "energy_above_hull_meV_per_atom": 40, "magnetic_order": "none"}, "notes_on_the_results": {"notes": ["No conductivity was calculated, since the Boltzmann equation needs every phonon to be real.", "There are imaginary modes at 1 of the 6 wavevectors that were calculated. The lowest calculated mode is 11i cm⁻¹ at the zone-boundary point q = (1, 0, 0). It has 80% of its kinetic energy on Pt and 16% on O, and moves the atoms mostly along b. So the crystal would probably distort at 0 K, unless zero-point motion prevents it. Heat can make such a structure stable, which harmonic phonons can't show."]}, "run_times": {"this_property": ["Our DFT code, r²SCAN single point (13 atoms, 192 k-points): 16 s on 4 vCPUs (AMD EPYC).", "Our DFT code, r²SCAN single point, 105 runs: from 10 s (13 atoms, 192 k-points) to 25 s (26 atoms, 96 k-points) on 16 vCPUs (AMD EPYC), summing to 32 min.", "Our DFT code, r²SCAN DFPT permittivity and Born charges with their ground state (13 atoms, 5×5×5 k-mesh, further k-points of its own for the field's response): 18 s on 16 vCPUs (AMD EPYC).", "phonopy, phonon spectrum and thermal properties from given force constants (13 atoms): 5 s on 4 vCPUs (AMD EPYC).", "phonopy, phonon density of states from given force constants (13 atoms): 3 s on 4 vCPUs (AMD EPYC).", "Together these used 8.5 vCPU-hours."]}}